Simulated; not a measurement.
{"series": "In on Li's site in different crystals", "what_changes": "the host, in order of its band gap", "about": "These values are gathered from the members' own records, and the series may have further members that aren't given here. A pair of members is compared in the methods that have both. The methods disagree on it if two put it in opposite orders, each by more than any stated margin, and it's otherwise too close to tell if one is within that margin. Signs are counted likewise. A percentage is null where the mean size is within the margin. Agreement between methods doesn't show that they're right.", "quantities": [{"quantity": "formation energy from the elements at 0 K, with the Fermi level in mid-gap, in eV", "methods_and_checks": ["The guest comes from its element at 0 K, and any atom that it replaces returns to its own, so no compound limits their chemical potentials. The Fermi level is in the middle of HSE06's gap, and each method has its own lowest charge there. The elements have r²SCAN's structures and magnetic orders in each method, but for weak moments and moves worth under 0.05 eV, and any change that r²SCAN found in a larger supercell is added in each. Unless it's noted otherwise, the r²SCAN and rev-vdW-DF2 values are VASP's, shifted by our DFT code's difference from it on single points in r²SCAN. The HSE06 value comes from the same code and supercells as its levels, with no dispersion forces. The rev-vdW-DF2 value comes from single points in VASP on r²SCAN's structures and spins, at each charge within 0.5 eV of the lowest in r²SCAN. HSE06's and rev-vdW-DF2's formation energies haven't been checked against measurements."], "members": [{"member": "LiNbO3 (R3c)", "r²SCAN": 0.35, "HSE06": 0.52, "rev-vdW-DF2": 0.86}, {"member": "LiTaO3 (R3c)", "r²SCAN": 0.97, "HSE06": 1.08, "rev-vdW-DF2": 1.42}], "agreement": {"margin": 0.1, "all methods": {"on_each_member's_sign": {"agree": 2, "disagree": 0}, "on_each_pair's_order": {"agree": 1, "disagree": 0}}, "HSE06 against r²SCAN": {"on_each_member's_sign": {"agree": 2, "disagree": 0}, "on_each_pair's_order": {"agree": 1, "disagree": 0}, "mean_difference": 0.14, "mean_absolute_difference_as_percent_of_the_mean_size": 21.2, "mean_absolute_difference_in_changes_between_members_as_percent_of_their_mean_size": 9.7}, "rev-vdW-DF2 against r²SCAN": {"on_each_member's_sign": {"agree": 2, "disagree": 0}, "on_each_pair's_order": {"agree": 1, "disagree": 0}, "mean_difference": 0.48, "mean_absolute_difference_as_percent_of_the_mean_size": 72.7, "mean_absolute_difference_in_changes_between_members_as_percent_of_their_mean_size": 9.7}}}]}